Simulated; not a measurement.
{"formula": "Cu2(OH)3Cl", "space_group": "C2/m", "property": "magnetic ground state among collinear orders", "method": {"name": "r²SCAN", "program": "dft", "known_error": "On insulators without a U in our tests, it told rightly whether a magnet has a net moment or is an antiferromagnet in 124 of 135, missed measured ordered moments by 0.4 μB on average, and gave an order to 9 of 22 that really have none. Its competing phases and elements may have used any of our builds. Put on one zero, their energies agreed within 0.13 meV per atom in nine of ten, but about one magnetic run in fifty ended in another state."}, "notes": ["The moments are spins alone, and a site's is that within a sphere whose radius is about 0.4 of its atom's shortest bond.", "A label such as Cu1 counts that element's sites, in the structure's order.", "A measured crystal that otherwise matches it is reported with a distortion to a lower symmetry, which the calculated one lacks."], "caution": "Some of these results are doubtful; see the notes after them.", "values": {"magnetic_order": "ferrimagnetic", "kind_of_order_is_decided_in_this_method": true, "net_moment_μB_per_formula_unit": 0.0, "site_moments_μB": {"Cu1": 0.7, "Cu2": 0.65, "Cu3": -0.67}, "list_of_orders": [{"order": "the ground state's order (spins opposed in all of the Cu1–Cu3 pairs at 3.03 Å, none of the Cu1–Cu2 pairs at 3.09 Å and none of the Cu3–Cu3 pairs at 5.00 Å)", "energy_meV_per_magnetic_atom": -19.5}, {"order": "spins opposed in half of the Cu1–Cu3 pairs at 3.03 Å, half of the Cu1–Cu2 pairs at 3.09 Å and all of the Cu3–Cu3 pairs at 5.00 Å", "energy_meV_per_magnetic_atom": -18.2}, {"order": "spins opposed in half of the Cu1–Cu3 pairs at 3.03 Å, none of the Cu1–Cu2 pairs at 3.09 Å and none of the Cu3–Cu3 pairs at 5.00 Å", "energy_meV_per_magnetic_atom": -18.1}, {"order": "parallel spins", "energy_meV_per_magnetic_atom": 0}]}, "structure": {"cell": {"a": 10.021, "b": 6.824, "c": 6.147, "beta": 116.3}, "sites": [["Cu", "2a", 0, 0, 0], ["Cu", "2c", 0, 0, 0.5], ["Cu", "4e", 0.25, 0.25, 0], ["O", "4i", 0.2179, 0, 0.1441], ["O", "8j", 0.0475, 0.193, 0.7602], ["H", "4i", 0.2634, 0, 0.3221], ["H", "8j", 0.0208, 0.3043, 0.2842], ["Cl", "4i", 0.3131, 0, 0.6914]], "relaxed_in": "r²SCAN", "starting_structure": "a calculated one from the Materials Project"}, "measured": ["The measured magnetic order is antiferromagnetic, at low temperature, for the crystal whose published structure has space group P2_1/c (quoted by Zhao et al., arXiv:1904.03798, 2019).", "A real order can be non-collinear, or repeat over a longer distance than any of the few arrangements that are calculated."], "ground_state": {"method": "r²SCAN", "program": "dft", "energy_above_hull_meV_per_atom": 6}, "notes_on_the_results": {"notes": ["By their coarse meshes of k-points, the list's energies can be several meV off.", "The crystal lies 6 meV per atom above another structure of this formula, one from the Materials Project in space group P2_1/c.", "Its opposed Cu moments are equal, as in an antiferromagnet, and it counts as ferrimagnetic only because no symmetry relates their sites. Spins are opposed in all of the Cu1–Cu3 pairs at 3.03 Å and in none of the Cu1–Cu2 pairs at 3.07 Å.", "This is the lowest state found from 15 collinear starts. The list's distances and energies, per Cu, are from rougher runs with fewer k-points, on the structure relaxed from parallel spins. With the two compared states relaxed and with the full k-points, this state lies 22 meV per Cu below parallel spins. The list leaves out further states, from −17.6 up.", "Without a U, the gap in r²SCAN of a compound with moments on an open d shell can be several times too narrow."]}}